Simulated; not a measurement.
{"material": "amorphous SiO₂/largely crystalline HfO₂ with an oxide layer of 75% B and 25% Ba", "family": "dipole layers between amorphous silica and largely crystalline hafnia", "design": {"dopant": "B", "codopant": "Ba", "share": 25}, "added_cations_1e14_per_cm2": {"B": 5.44, "Ba": 1.81}, "method": "Learned potentials made this structure. NEP89 quenched the two films, and PET-MAD relaxed them, and then, with every mass set to 25 u, melted the middle of the stack at 5000 K, held it at 3200 K for 4.5 ps, cooled it to 1400 K in 9 ps and then to 100 K, and relaxed it. r²SCAN at 500 eV (PAW, Γ point, dipole correction) then relaxed it for up to 12 steps, towards 0.12 eV/Å. Atoms tagged 0 stayed where the potentials put them, and those tagged 2 moved as one body. The undoped stacks' and crystalline oxides' values were calculated beforehand in the DFT code, with the same PAW files. A threshold shift is the vacuum step of a blank, which is the same stack with a layer of HfO₂, less this stack's.", "check_against_measurements": "This method missed its check: for six elements, differences between mean shifts were 0.32 V off, where 0.25 was allowed and predicting no change gives 0.44. That supports a large change's direction, and not its size. The other quantities are unchecked. No measured shift was compared for B. No measured shift was compared for Ba.", "limits": "There is no silicon channel, gate metal or fixed charge, and the layer was put at the interface by hand. The potentials have no explicit long-range electrostatics. PET-MAD's energies favour large dipoles more than r²SCAN's do, so it probably exaggerates differences between layers. The slab's free faces can set its gap. The melt's height is fixed by an assumed volume for each oxide, which the added thickness mostly repeats.", "note": "This is one small glass. Its step scatters from glass to glass by 0.6 to 1.2 V, depending on the layer, so only the mean of many is a prediction. A state's shares are as the DFT code divides it among the atoms, and another division would give other shares.", "zero_of_the_shifts": "The blank only adds HfO₂ to HfO₂, which should shift nothing, yet its vacuum step lies 0.26 ± 0.05 V from that of the stack with no layer, for an unknown cause. So the zero of these shifts is unsure by about that much, and those from the blank were mostly more negative than the measured ones.", "threshold_shift_of_all_cells_V": {"mean": -0.662, "standard_error": 0.083, "cells": 128, "mean_from_the_stack_with_no_layer": -0.397}, "r2SCAN": {"vacuum_step_hafnia_less_silica_eV": -0.032, "slab_gap_eV": 2.896, "highest_filled_state_shares": {"Si": 0.0, "O": 0.95, "Hf": 0.04, "B": 0.0, "Ba": 0.0}, "lowest_empty_state_shares": {"Si": 0.5, "O": 0.49, "Hf": 0.0, "B": 0.0, "Ba": 0.0}, "threshold_shift_V": -1.99, "largest_force_left_eV_per_angstrom": 0.154, "dopants": {"B": {"effective_coordination_number": 2.95, "oxygen_bond_angstrom": 1.371, "share_of_its_oxygens_on_Si": 0.5, "share_of_its_oxygens_on_Hf": 0.56}, "Ba": {"effective_coordination_number": 6.73, "oxygen_bond_angstrom": 2.773, "share_of_its_oxygens_on_Si": 0.4, "share_of_its_oxygens_on_Hf": 0.8}}, "Si_O_Si_bridges": 41, "oxygens_on_one_Si": 14, "O_O_bonds": 0}, "structure_from_the_learned_potentials": {"cell_angstrom": [10.5, 10.5, 29.0], "elements": "Si O Si O Si O Si Si O O O Si O Si O O O Si O O O O Si O Si O O O O Si O O O O O O Si Si Si Si Si O O O O O Si O O O O O O O O O Si O O O Si Si O O O Si O Si O O Si Si O O Hf Hf O O Hf O Hf O O O O Hf Hf O Hf O Hf O O Hf O O O O O Hf O Hf O O O O Hf O O O O Hf O O Hf O O Hf Hf O O Hf O Hf Hf O Hf O O O Hf O O O Hf O O O O O O Hf Hf O O O B B B O O Ba O Ba O O O O B O B B O", "tags": "0101000011111101111111011001100100101110100001111000001000010100110100101212211221211221122211122111212111112212111122111222121212212212221212221111111111111111111", "positions_angstrom": [[3.743, 9.258, 7.334], [5.151, 1.701, 10.966], [0.996, 9.025, 6.492], [2.662, 1.042, 12.174], [5.669, 6.847, 7.5], [3.729, 0.395, 7.548], [1.188, 6.043, 6.173], [9.689, 3.949, 5.942], [4.679, 4.216, 15.33], [10.376, 10.182, 14.856], [5.492, 4.944, 12.819], [8.547, 1.642, 9.448], [1.456, 7.708, 10.394], [1.213, 3.625, 10.876], [6.398, 7.084, 8.925], [5.436, 7.853, 12.042], [0.931, 4.175, 12.376], [6.143, 6.437, 12.489], [0.237, 4.484, 9.933], [8.707, 0.616, 10.658], [5.104, 4.335, 10.338], [0.728, 2.08, 10.844], [3.985, 4.706, 6.294], [6.892, 3.295, 14.352], [1.395, 0.629, 11.223], [5.349, 4.508, 5.369], [6.988, 3.467, 7.202], [7.453, 2.942, 10.082], [0.235, 10.052, 11.674], [10.188, 5.199, 8.607], [9.614, 4.097, 7.569], [8.286, 1.145, 14.605], [8.946, 6.193, 8.892], [3.477, 3.138, 6.533], [1.723, 6.466, 12.804], [4.702, 2.614, 8.615], [4.309, 1.204, 12.261], [9.131, 9.714, 11.368], [5.716, 2.844, 9.933], [4.295, 1.884, 7.23], [5.369, 3.73, 13.954], [2.595, 9.152, 6.185], [4.532, 5.652, 7.545], [8.241, 4.316, 5.236], [0.747, 9.041, 8.103], [2.781, 3.793, 10.509], [2.514, 7.14, 11.499], [8.593, 8.436, 10.42], [8.534, 9.59, 12.867], [8.18, 1.117, 6.198], [0.695, 7.567, 5.826], [9.844, 1.242, 8.208], [0.072, 10.287, 6.004], [0.232, 5.026, 5.356], [1.984, 10.407, 9.926], [2.716, 5.594, 5.769], [6.854, 4.629, 6.051], [5.634, 1.477, 6.418], [7.288, 1.22, 8.609], [4.846, 10.159, 12.544], [9.772, 1.103, 6.556], [7.372, 2.193, 15.488], [5.046, 8.304, 6.997], [3.22, 8.6, 8.727], [7.321, 6.322, 11.323], [7.811, 7.015, 9.87], [6.85, 6.189, 6.561], [1.776, 8.922, 9.336], [0.929, 5.877, 7.784], [10.278, 2.436, 5.758], [8.833, 10.116, 14.4], [7.044, 1.832, 7.113], [1.413, 9.52, 18.533], [3.092, 3.049, 21.751], [7.731, 9.179, 17.322], [1.843, 6.541, 23.337], [5.946, 4.796, 23.761], [9.975, 4.512, 20.13], [3.049, 10.262, 19.672], [0.696, 4.792, 23.764], [1.843, 3.044, 23.337], [5.935, 9.614, 18.047], [8.341, 3.043, 21.752], [4.504, 1.084, 19.969], [6.157, 1.425, 16.207], [9.755, 8.292, 22.233], [7.093, 3.044, 23.338], [7.07, 4.423, 19.491], [1.038, 3.026, 19.776], [0.698, 8.292, 23.758], [4.505, 8.296, 22.233], [5.62, 10.045, 21.948], [5.239, 3.505, 18.337], [3.705, 4.251, 17.085], [9.532, 10.079, 17.672], [0.698, 1.294, 23.76], [8.34, 6.547, 21.751], [7.361, 1.64, 18.711], [1.886, 0.609, 16.164], [2.034, 6.692, 15.175], [3.139, 4.797, 23.709], [9.638, 6.413, 19.26], [0.369, 6.54, 21.948], [1.608, 1.079, 19.966], [3.77, 8.268, 19.553], [3.354, 2.25, 17.015], [5.562, 1.38, 18.17], [8.316, 7.504, 17.979], [0.371, 3.044, 21.947], [3.089, 10.043, 21.75], [4.752, 5.01, 20.108], [9.756, 4.792, 22.234], [0.121, 2.746, 18.098], [1.092, 6.64, 19.071], [10.318, 10.242, 19.545], [8.344, 2.996, 16.512], [8.39, 1.297, 23.709], [1.842, 10.042, 23.334], [0.792, 9.388, 16.527], [9.674, 1.558, 20.133], [9.747, 8.415, 20.123], [9.756, 1.294, 22.234], [5.947, 1.294, 23.763], [7.091, 6.545, 23.336], [8.618, 3.257, 18.676], [3.14, 8.294, 23.708], [4.34, 8.308, 17.473], [3.14, 1.296, 23.702], [2.686, 8.365, 16.327], [8.387, 4.795, 23.706], [4.505, 4.795, 22.234], [2.446, 4.256, 18.973], [8.391, 8.294, 23.709], [8.34, 10.046, 21.752], [2.928, 6.192, 19.57], [5.619, 3.044, 21.949], [3.09, 6.544, 21.751], [5.948, 8.297, 23.76], [4.588, 2.388, 13.362], [0.367, 10.043, 21.948], [4.068, 6.922, 14.571], [4.508, 1.294, 22.232], [7.094, 10.044, 23.338], [5.619, 6.546, 21.946], [3.196, 8.494, 12.082], [3.52, 6.033, 10.885], [2.95, 0.964, 16.885], [4.52, 8.848, 12.248], [5.357, 7.141, 14.926], [6.467, 6.841, 14.075], [9.19, 5.104, 17.837], [0.392, 2.755, 15.593], [2.124, 5.018, 16.125], [8.572, 6.091, 15.652], [0.361, 7.576, 15.841], [3.95, 6.28, 17.803], [0.332, 5.396, 14.29], [8.04, 9.088, 15.378], [3.816, 4.715, 10.561], [3.712, 0.032, 17.627], [5.742, 4.338, 19.382], [0.908, 5.32, 13.106], [5.732, 7.675, 16.149]]}, "structure_after_r2SCAN": {"cell_angstrom": [10.5, 10.5, 29.0], "elements": "Si O Si O Si O Si Si O O O Si O Si O O O Si O O O O Si O Si O O O O Si O O O O O O Si Si Si Si Si O O O O O Si O O O O O O O O O Si O O O Si Si O O O Si O Si O O Si Si O O Hf Hf O O Hf O Hf O O O O Hf Hf O Hf O Hf O O Hf O O O O O Hf O Hf O O O O Hf O O O O Hf O O Hf O O Hf Hf O O Hf O Hf Hf O Hf O O O Hf O O O Hf O O O O O O Hf Hf O O O B B B O O Ba O Ba O O O O B O B B O", "tags": "0101000011111101111111011001100100101110100001111000001000010100110100101212211221211221122211122111212111112212111122111222121212212212221212221111111111111111111", "positions_angstrom": [[3.743, 9.258, 7.334], [5.266, 1.696, 10.905], [0.996, 9.025, 6.492], [2.786, 1.034, 12.101], [5.669, 6.847, 7.5], [3.729, 0.395, 7.548], [1.188, 6.043, 6.173], [9.689, 3.949, 5.942], [4.96, 4.292, 15.16], [10.682, 10.335, 14.648], [5.538, 4.944, 12.628], [8.557, 1.65, 9.441], [1.46, 7.724, 10.366], [1.301, 3.643, 10.82], [6.398, 7.084, 8.925], [5.558, 7.842, 11.874], [1.125, 4.184, 12.332], [6.237, 6.408, 12.333], [0.261, 4.488, 9.924], [8.746, 0.634, 10.65], [5.173, 4.356, 10.223], [0.822, 2.099, 10.82], [3.985, 4.706, 6.294], [7.122, 3.388, 14.04], [1.489, 0.647, 11.18], [5.349, 4.508, 5.369], [6.988, 3.467, 7.202], [7.526, 2.967, 10.025], [0.316, 10.066, 11.582], [10.188, 5.199, 8.607], [9.614, 4.097, 7.569], [8.612, 1.325, 14.356], [8.946, 6.193, 8.892], [3.477, 3.138, 6.533], [1.88, 6.478, 12.706], [4.702, 2.614, 8.615], [4.437, 1.186, 12.207], [9.201, 9.728, 11.339], [5.783, 2.856, 9.886], [4.295, 1.884, 7.23], [5.557, 3.751, 13.779], [2.595, 9.152, 6.185], [4.532, 5.652, 7.545], [8.241, 4.316, 5.236], [0.747, 9.041, 8.103], [2.842, 3.811, 10.361], [2.607, 7.152, 11.38], [8.621, 8.466, 10.382], [8.689, 9.594, 12.865], [8.18, 1.117, 6.198], [0.695, 7.567, 5.826], [9.844, 1.242, 8.208], [0.072, 10.287, 6.004], [0.232, 5.026, 5.356], [2.039, 10.446, 9.854], [2.716, 5.594, 5.769], [6.854, 4.629, 6.051], [5.634, 1.477, 6.418], [7.288, 1.22, 8.609], [4.973, 10.136, 12.447], [9.772, 1.103, 6.556], [7.663, 2.36, 15.205], [5.046, 8.304, 6.997], [3.22, 8.6, 8.727], [7.425, 6.267, 11.211], [7.844, 7.043, 9.828], [6.85, 6.189, 6.561], [1.781, 8.946, 9.33], [0.929, 5.877, 7.784], [10.278, 2.436, 5.758], [9.112, 10.271, 14.321], [7.044, 1.832, 7.113], [2.007, 9.648, 18.276], [3.64, 3.174, 21.491], [8.245, 9.63, 17.415], [2.391, 6.666, 23.078], [6.494, 4.92, 23.501], [10.491, 4.663, 19.872], [3.608, 10.4, 19.419], [1.244, 4.916, 23.504], [2.391, 3.168, 23.078], [6.282, 9.698, 17.805], [8.889, 3.167, 21.492], [5.077, 1.2, 19.722], [6.422, 1.622, 15.91], [10.303, 8.416, 21.973], [7.641, 3.168, 23.078], [7.456, 4.196, 19.26], [1.463, 3.148, 19.518], [1.247, 8.416, 23.498], [5.053, 8.42, 21.973], [6.168, 10.17, 21.688], [5.6, 3.513, 18.044], [4.004, 4.359, 16.92], [10.192, 10.309, 17.468], [1.246, 1.418, 23.5], [8.888, 6.671, 21.491], [7.964, 1.273, 18.205], [2.386, 0.633, 15.742], [2.34, 6.798, 14.994], [3.687, 4.921, 23.45], [10.086, 6.594, 19.072], [0.917, 6.664, 21.688], [2.168, 1.23, 19.705], [4.242, 8.382, 19.328], [3.438, 2.451, 16.724], [6.041, 1.417, 17.896], [8.789, 7.845, 17.91], [0.919, 3.168, 21.687], [3.638, 10.167, 21.49], [5.232, 5.079, 19.827], [10.304, 4.916, 21.974], [0.542, 2.941, 17.802], [1.54, 6.775, 18.787], [10.957, 10.38, 19.333], [8.626, 3.159, 16.251], [8.938, 1.422, 23.449], [2.39, 10.166, 23.075], [1.244, 9.538, 16.276], [10.215, 1.69, 19.85], [10.34, 8.56, 19.891], [10.304, 1.419, 21.974], [6.496, 1.418, 23.503], [7.64, 6.669, 23.076], [9.065, 3.362, 18.317], [3.688, 8.418, 23.448], [4.741, 8.393, 17.221], [3.688, 1.42, 23.443], [3.086, 8.434, 16.09], [8.935, 4.919, 23.446], [5.053, 4.919, 21.974], [2.87, 4.403, 18.789], [8.939, 8.419, 23.45], [8.888, 10.17, 21.492], [3.359, 6.34, 19.358], [6.167, 3.169, 21.689], [3.638, 6.669, 21.491], [6.496, 8.421, 23.5], [4.728, 2.385, 13.285], [0.915, 10.167, 21.688], [4.32, 6.972, 14.276], [5.056, 1.418, 21.972], [7.642, 10.168, 23.079], [6.167, 6.67, 21.686], [3.319, 8.501, 11.925], [3.57, 6.052, 10.701], [3.327, 1.12, 16.563], [4.647, 8.835, 12.114], [5.6, 7.134, 14.691], [6.702, 6.794, 13.856], [9.448, 5.276, 17.682], [0.799, 2.828, 15.306], [2.431, 5.142, 15.936], [8.811, 6.471, 15.568], [0.697, 7.766, 15.57], [4.342, 6.384, 17.59], [0.473, 5.439, 14.21], [8.341, 9.405, 15.459], [3.877, 4.73, 10.419], [4.172, 0.288, 17.329], [6.126, 4.295, 19.117], [1.063, 5.344, 13.048], [6.007, 7.646, 15.885]]}, "run_times": ["melt and quench of 2 cells with the learned potential PET-MAD, 64 runs (163 atoms): 2,264 to 5,945 s each on 4 vCPUs (AMD EPYC, Intel Xeon).", "r²SCAN relaxation, 128 runs (163 atoms): 100 to 1,123 s each on 16 vCPUs (AMD EPYC, Intel Xeon).", "HSE06 single point, 4 runs (163 atoms): 363 to 443 s each on 16 vCPUs (AMD EPYC)."]}